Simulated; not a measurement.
{"formula": "Mg5Au2Bi2", "space_group": "Cmce", "property": "Mössbauer parameters", "of": {"nucleus": "197Au"}, "method": {"name": "r²SCAN", "program": "dft", "known_error": "Those of linear gold(I) were 11 to 38% too small, and those of square-planar gold(III) up to 1.9 mm/s off, most of all where the measured one is near zero."}, "notes": ["Spin–orbit coupling is left out, which can move the gradients at and beside Au and Bi. In our tests it moved some heavy elements' by next to nothing, and Bi's in Bi₂Se₃ by over half.", "The line was fitted to shifts from −1.47 to +2.45 mm/s, so one outside that range may be further off."], "values": {"sites": {"Au": {"isomer_shift_mm_per_s": null, "quadrupole_splitting_mm_per_s": -1.85, "Vzz_1e21_V_per_m2": -17.4, "asymmetry": 0.01, "Vzz_axis": "towards a neighbouring Au"}}}, "structure": {"cell": {"a": 15.095, "b": 7.364, "c": 7.412}, "sites": [["Mg", "4a", 0, 0, 0], ["Mg", "16g", 0.1176, 0.1605, 0.3402], ["Au", "8f", 0, 0.1382, 0.6381], ["Bi", "8d", 0.2036, 0, 0]], "relaxed_in": "r²SCAN", "starting_structure": "a calculated one from the Alexandria database"}, "ground_state": {"method": "r²SCAN", "program": "dft", "energy_above_hull_meV_per_atom": 68, "magnetic_order": "none"}, "notes_on_the_results": {"notes": ["The parameters are for atoms at rest. Velocities are for the γ ray of 77.3 keV. The splitting has the sign of eQVzz, for the ground level's tabulated quadrupole moment Q of +547 mb (Stone, IAEA, INDC(NDS)-0833, 2021).", "At Au the isomer shift comes out as +6.29 mm/s.", "By Löwdin's projections in the DFT code, Au's d orbitals hold 9.84 electrons, and dxy + dx²−y² − (dxz + dyz)/2 − dz² is +0.02, with z along the axis of Vzz. These counts move charge from anions to cations, so they compare only between sites with like neighbours, and to about 0.03 electron. A positive imbalance makes Vzz more positive, but uneven p orbitals, which aren't counted, often outweigh it.", "The isomer shift is against a source in Pt, from the density at the nucleus by a straight line that is fitted to the measured shifts of 12 sites. It misses those by nearly a fifth of their range, so the shift isn't given as a value."]}, "run_times": {"this_property": ["r²SCAN single point with electric field gradients (18 atoms, 560 k-points): 1.8 min on 4 vCPUs (Intel Xeon).", "r²SCAN single point with electric field gradients on a coarser k-mesh as a check (18 atoms, 300 k-points): 2.0 min on 4 vCPUs (Intel Xeon).", "r²SCAN single point (18 atoms, 300 k-points): 44 s on 16 vCPUs (Intel Xeon).", "Together these used 27 vCPU-minutes."]}}